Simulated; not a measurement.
{"material": "amorphous SiO₂/largely crystalline HfO₂ with an oxide layer of 75% Ta and 25% In", "family": "dipole layers between amorphous silica and largely crystalline hafnia", "design": {"dopant": "In", "codopant": "Ta", "share": 75}, "added_cations_1e14_per_cm2": {"In": 1.81, "Ta": 5.44}, "method": "Learned potentials made this structure. NEP89 quenched the two films, and PET-MAD relaxed them, and then, with every mass set to 25 u, melted the middle of the stack at 5000 K, held it at 3200 K for 4.5 ps, cooled it to 1400 K in 9 ps and then to 100 K, and relaxed it. r²SCAN at 500 eV (PAW, Γ point, dipole correction) then relaxed it for up to 12 steps, towards 0.12 eV/Å. Atoms tagged 0 stayed where the potentials put them, and those tagged 2 moved as one body. The undoped stacks' and crystalline oxides' values were calculated beforehand in the DFT code, with the same PAW files. A threshold shift is the vacuum step of a blank, which is the same stack with a layer of HfO₂, less this stack's.", "check_against_measurements": "This method missed its check: for six elements, differences between mean shifts were 0.32 V off, where 0.25 was allowed and predicting no change gives 0.44. That supports a large change's direction, and not its size. The other quantities are unchecked. No measured shift was compared for In.", "limits": "There is no silicon channel, gate metal or fixed charge, and the layer was put at the interface by hand. The potentials have no explicit long-range electrostatics. PET-MAD's energies favour large dipoles more than r²SCAN's do, so it probably exaggerates differences between layers. The slab's free faces can set its gap. The melt's height is fixed by an assumed volume for each oxide, which the added thickness mostly repeats.", "note": "This is one small glass. Its step scatters from glass to glass by 0.6 to 1.2 V, depending on the layer, so only the mean of many is a prediction. A state's shares are as the DFT code divides it among the atoms, and another division would give other shares.", "zero_of_the_shifts": "The blank only adds HfO₂ to HfO₂, which should shift nothing, yet its vacuum step lies 0.26 ± 0.05 V from that of the stack with no layer, for an unknown cause. So the zero of these shifts is unsure by about that much, and those from the blank were mostly more negative than the measured ones. This layer's mean shift is negative from the blank and positive from the stack with no layer, so the calculation doesn't show which way it moves a threshold.", "threshold_shift_of_all_cells_V": {"mean": -0.148, "standard_error": 0.063, "cells": 125, "mean_from_the_stack_with_no_layer": 0.108}, "r2SCAN": {"vacuum_step_hafnia_less_silica_eV": -1.073, "slab_gap_eV": 3.997, "highest_filled_state_shares": {"O": 0.96, "Si": 0.0, "Hf": 0.04, "Ta": 0.0, "In": 0.0}, "lowest_empty_state_shares": {"O": 0.43, "Si": 0.01, "Hf": 0.09, "Ta": 0.25, "In": 0.22}, "threshold_shift_V": 0.157, "largest_force_left_eV_per_angstrom": 0.113, "dopants": {"In": {"effective_coordination_number": 5.07, "oxygen_bond_angstrom": 2.139, "share_of_its_oxygens_on_Si": 0.0, "share_of_its_oxygens_on_Hf": 0.91}, "Ta": {"effective_coordination_number": 5.02, "oxygen_bond_angstrom": 1.94, "share_of_its_oxygens_on_Si": 0.31, "share_of_its_oxygens_on_Hf": 0.55}}, "Si_O_Si_bridges": 43, "oxygens_on_one_Si": 10, "O_O_bonds": 0}, "structure_from_the_learned_potentials": {"cell_angstrom": [10.5, 10.5, 30.0], "elements": "O O O O O O O O O O Si O O Si O Si O Si Si Si O O Si O Si Si O O O O O O O O O Si Si Si Si O O O O Si Si Si Si O O O O O O Si O Si Si Si O Si Si O O O Si O O O O O O O O O Hf O O Hf O O O O Hf Hf O Hf Hf O O O O O O O Hf Hf Hf O O O Hf O O O O Hf O O O O O Hf Hf O O O O Hf O O O Hf Hf O O Hf Hf O O O Hf O Hf O O Hf Hf O Hf O Hf O O O O O Ta O O O O O O O O Ta O O O Ta In Ta Ta Ta O O O In O O", "tags": "11111101011001100110110011000111111010000000110010101101010001010100000021221212222211112112111112211221111222121222221121212211222221111121221111111111111111111111111111", "positions_angstrom": [[9.733, 5.895, 13.772], [4.536, 4.777, 12.663], [9.054, 10.051, 10.98], [1.076, 2.087, 11.761], [10.186, 4.059, 10.684], [5.137, 5.336, 15.058], [4.453, 9.65, 7.007], [10.028, 3.507, 15.948], [8.537, 1.467, 6.558], [8.985, 6.324, 11.341], [3.258, 5.318, 11.838], [7.376, 3.233, 5.245], [0.946, 4.693, 7.247], [1.994, 1.568, 13.028], [5.619, 0.62, 11.021], [6.876, 3.673, 9.169], [5.668, 2.308, 6.77], [4.988, 0.904, 12.54], [1.121, 3.298, 10.699], [7.638, 4.477, 6.286], [7.594, 4.582, 10.256], [7.026, 2.093, 9.531], [7.037, 1.801, 6.03], [3.736, 7.984, 9.066], [1.65, 9.364, 12.036], [10.23, 10.192, 9.835], [4.227, 7.091, 6.659], [0.634, 2.072, 6.839], [2.06, 8.692, 7.14], [2.26, 6.252, 12.751], [1.105, 10.181, 10.73], [3.939, 5.982, 10.543], [5.934, 1.594, 13.695], [0.993, 7.878, 15.453], [7.05, 5.644, 13.185], [10.15, 5.696, 7.271], [8.454, 6.385, 12.877], [1.544, 3.213, 7.576], [5.978, 0.838, 9.418], [6.539, 0.26, 5.654], [0.088, 8.867, 8.973], [5.784, 6.479, 8.636], [7.687, 3.846, 7.784], [4.573, 2.698, 7.896], [4.567, 8.456, 12.278], [4.821, 7.089, 9.815], [0.469, 8.68, 7.391], [9.09, 5.178, 6.146], [5.48, 8.062, 10.952], [5.279, 3.87, 8.811], [4.8, 9.858, 13.015], [10.352, 9.984, 6.615], [2.312, 4.193, 11.258], [6.873, 0.739, 14.76], [9.738, 0.863, 8.745], [5.458, 5.768, 13.572], [5.798, 6.813, 7.028], [9.114, 5.177, 10.224], [4.536, 1.378, 8.852], [9.944, 0.983, 7.145], [3.575, 8.362, 7.477], [0.634, 0.03, 16.126], [6.461, 5.6, 6.2], [3.006, 8.526, 11.763], [6.073, 9.755, 6.87], [3.592, 1.773, 12.618], [9.519, 5.755, 8.764], [6.605, 8.215, 6.718], [3.15, 3.108, 7.236], [6.627, 10.364, 8.286], [1.504, 2.949, 9.164], [10.481, 7.232, 6.874], [4.784, 1.279, 22.937], [3.527, 8.515, 16.206], [1.282, 8.0, 24.327], [1.279, 9.254, 22.744], [6.464, 7.979, 20.391], [6.531, 5.415, 23.226], [6.59, 2.682, 21.094], [1.284, 6.528, 22.939], [6.53, 4.041, 24.697], [8.278, 9.256, 22.744], [10.031, 5.417, 23.227], [4.784, 2.748, 24.328], [8.537, 7.839, 18.895], [4.975, 4.054, 20.673], [3.165, 1.914, 18.158], [1.6, 2.03, 19.578], [8.281, 6.531, 22.937], [9.781, 2.618, 20.458], [1.289, 2.144, 14.383], [1.285, 4.003, 22.747], [6.569, 5.242, 21.088], [5.332, 10.361, 18.815], [8.207, 3.913, 20.628], [1.354, 9.061, 20.614], [1.724, 9.121, 17.012], [3.033, 1.601, 24.754], [3.031, 4.042, 24.705], [5.95, 10.48, 15.904], [6.812, 6.715, 18.785], [10.027, 1.602, 24.754], [3.033, 6.852, 24.755], [4.895, 5.475, 19.038], [8.359, 5.342, 19.187], [8.306, 9.091, 20.557], [1.513, 5.224, 15.09], [6.531, 9.292, 24.702], [8.282, 1.284, 22.928], [4.782, 6.53, 22.935], [3.039, 10.312, 21.036], [10.029, 0.166, 23.228], [4.829, 4.826, 16.889], [6.53, 6.85, 24.754], [10.031, 6.852, 24.753], [4.788, 9.255, 22.742], [4.779, 4.003, 22.746], [3.031, 0.166, 23.227], [2.946, 7.724, 20.898], [1.807, 3.023, 17.16], [1.281, 1.279, 22.944], [3.003, 6.447, 19.307], [4.783, 8.0, 24.326], [10.151, 10.436, 21.08], [3.032, 9.293, 24.696], [8.282, 2.75, 24.323], [4.682, 9.151, 20.532], [6.469, 10.424, 21.116], [8.282, 4.008, 22.741], [6.536, 1.599, 24.751], [8.281, 8.0, 24.328], [10.03, 4.044, 24.698], [6.534, 0.163, 23.226], [3.107, 4.942, 20.961], [4.108, 8.179, 18.772], [10.084, 6.47, 19.357], [6.526, 1.349, 19.584], [8.338, 0.249, 19.344], [1.282, 2.752, 24.331], [7.589, 2.894, 18.776], [3.032, 5.414, 23.231], [10.026, 9.293, 24.699], [10.124, 7.924, 20.81], [9.888, 1.627, 17.584], [4.911, 7.288, 13.334], [4.508, 2.943, 17.042], [1.182, 4.735, 16.893], [6.201, 7.922, 17.284], [1.348, 7.687, 18.675], [1.281, 5.131, 19.061], [8.332, 7.931, 13.251], [3.171, 0.091, 17.434], [1.958, 10.456, 13.165], [4.548, 2.39, 19.615], [8.163, 1.521, 15.412], [10.232, 1.543, 15.49], [0.419, 8.447, 12.683], [6.782, 5.214, 17.208], [10.054, 5.652, 17.334], [0.936, 6.672, 14.062], [8.466, 4.029, 17.213], [10.228, 1.09, 19.306], [4.945, 9.303, 17.119], [9.067, 9.632, 12.846], [2.942, 5.636, 17.262], [7.485, 10.186, 13.663], [0.894, 10.1, 18.848], [1.166, 3.742, 20.669], [10.014, 5.195, 21.075], [9.91, 0.446, 13.815]]}, "structure_after_r2SCAN": {"cell_angstrom": [10.5, 10.5, 30.0], "elements": "O O O O O O O O O O Si O O Si O Si O Si Si Si O O Si O Si Si O O O O O O O O O Si Si Si Si O O O O Si Si Si Si O O O O O O Si O Si Si Si O Si Si O O O Si O O O O O O O O O Hf O O Hf O O O O Hf Hf O Hf Hf O O O O O O O Hf Hf Hf O O O Hf O O O O Hf O O O O O Hf Hf O O O O Hf O O O Hf Hf O O Hf Hf O O O Hf O Hf O O Hf Hf O Hf O Hf O O O O O Ta O O O O O O O O Ta O O O Ta In Ta Ta Ta O O O In O O", "tags": "11111101011001100110110011000111111010000000110010101101010001010100000021221212222211112112111112211221111222121222221121212211222221111121221111111111111111111111111111", "positions_angstrom": [[9.912, 5.789, 13.693], [4.688, 4.752, 12.556], [9.138, 10.021, 10.959], [1.175, 2.058, 11.714], [10.24, 4.08, 10.714], [5.342, 5.28, 14.934], [4.453, 9.65, 7.007], [10.449, 3.399, 15.833], [8.537, 1.467, 6.558], [9.06, 6.363, 11.308], [3.382, 5.282, 11.77], [7.376, 3.233, 5.245], [0.946, 4.693, 7.247], [2.17, 1.529, 12.915], [5.7, 0.556, 11.003], [6.876, 3.673, 9.169], [5.668, 2.308, 6.77], [5.137, 0.879, 12.526], [1.17, 3.307, 10.698], [7.638, 4.477, 6.286], [7.634, 4.566, 10.254], [7.018, 2.098, 9.527], [7.037, 1.801, 6.03], [3.736, 7.984, 9.066], [1.782, 9.338, 11.935], [10.286, 10.203, 9.816], [4.227, 7.091, 6.659], [0.634, 2.072, 6.839], [2.06, 8.692, 7.14], [2.438, 6.286, 12.638], [1.201, 10.182, 10.657], [4.006, 5.954, 10.468], [6.103, 1.604, 13.641], [1.274, 7.797, 15.33], [7.207, 5.622, 13.099], [10.15, 5.696, 7.271], [8.619, 6.363, 12.873], [1.544, 3.213, 7.576], [5.978, 0.838, 9.418], [6.539, 0.26, 5.654], [0.088, 8.867, 8.973], [5.784, 6.479, 8.636], [7.687, 3.846, 7.784], [4.573, 2.698, 7.896], [4.7, 8.461, 12.24], [4.851, 7.112, 9.795], [0.469, 8.68, 7.391], [9.09, 5.178, 6.146], [5.581, 8.068, 10.894], [5.279, 3.87, 8.811], [4.949, 9.838, 13.026], [10.352, 9.984, 6.615], [2.394, 4.164, 11.25], [7.125, 0.773, 14.647], [9.738, 0.863, 8.745], [5.615, 5.743, 13.458], [5.798, 6.813, 7.028], [9.147, 5.174, 10.226], [4.536, 1.378, 8.852], [9.944, 0.983, 7.145], [3.575, 8.362, 7.477], [1.058, -0.048, 15.949], [6.461, 5.6, 6.2], [3.162, 8.544, 11.679], [6.073, 9.755, 6.87], [3.755, 1.763, 12.536], [9.519, 5.755, 8.764], [6.605, 8.215, 6.718], [3.15, 3.108, 7.236], [6.627, 10.364, 8.286], [1.504, 2.949, 9.164], [10.481, 7.232, 6.874], [5.27, 1.116, 22.706], [3.906, 8.39, 15.998], [1.768, 7.838, 24.096], [1.765, 9.091, 22.512], [6.937, 7.829, 20.145], [7.017, 5.253, 22.995], [7.061, 2.523, 20.885], [1.77, 6.366, 22.708], [7.016, 3.878, 24.466], [8.764, 9.093, 22.513], [10.518, 5.255, 22.996], [5.27, 2.586, 24.097], [9.004, 7.722, 18.654], [5.454, 3.907, 20.456], [3.612, 1.761, 17.958], [2.056, 1.86, 19.379], [8.767, 6.369, 22.705], [10.245, 2.49, 20.238], [1.538, 2.103, 14.29], [1.771, 3.84, 22.516], [7.042, 5.084, 20.873], [5.758, 10.224, 18.617], [8.661, 3.783, 20.397], [1.832, 8.904, 20.39], [2.116, 9.01, 16.814], [3.52, 1.438, 24.523], [3.517, 3.879, 24.474], [6.277, 10.445, 15.782], [7.278, 6.631, 18.49], [10.513, 1.44, 24.523], [3.52, 6.69, 24.523], [5.367, 5.334, 18.816], [8.796, 5.216, 18.946], [8.761, 8.939, 20.331], [1.837, 5.144, 14.901], [7.017, 9.13, 24.471], [8.768, 1.121, 22.697], [5.268, 6.368, 22.704], [3.513, 10.16, 20.794], [10.515, 0.004, 22.996], [5.253, 4.638, 16.73], [7.016, 6.687, 24.522], [10.518, 6.689, 24.522], [5.274, 9.092, 22.511], [5.265, 3.841, 22.514], [3.517, 0.004, 22.996], [3.418, 7.567, 20.681], [2.248, 2.875, 16.979], [1.767, 1.116, 22.712], [3.469, 6.296, 19.091], [5.269, 7.837, 24.095], [10.624, 10.298, 20.86], [3.518, 9.13, 24.464], [8.768, 2.588, 24.092], [5.157, 9.0, 20.312], [6.939, 10.264, 20.888], [8.768, 3.845, 22.51], [7.022, 1.436, 24.52], [8.767, 7.838, 24.097], [10.516, 3.881, 24.467], [7.02, 0.001, 22.995], [3.58, 4.784, 20.725], [4.592, 8.012, 18.555], [10.535, 6.336, 19.137], [6.97, 1.208, 19.373], [8.79, 0.109, 19.146], [1.768, 2.589, 24.1], [7.997, 2.78, 18.57], [3.519, 5.251, 23.0], [10.513, 9.131, 24.468], [10.587, 7.788, 20.585], [10.26, 1.491, 17.416], [5.06, 7.26, 13.252], [4.962, 2.748, 16.811], [1.611, 4.596, 16.713], [6.667, 7.847, 17.012], [1.826, 7.552, 18.487], [1.723, 4.986, 18.852], [8.53, 7.885, 13.366], [3.591, -0.056, 17.252], [2.128, 10.425, 13.053], [5.001, 2.257, 19.401], [8.421, 1.553, 15.285], [10.549, 1.432, 15.39], [0.586, 8.388, 12.579], [7.207, 5.127, 16.931], [10.509, 5.567, 17.123], [1.124, 6.587, 13.961], [8.854, 3.917, 17.006], [10.671, 0.944, 19.129], [5.331, 9.168, 16.918], [9.238, 9.554, 12.801], [3.379, 5.473, 17.067], [7.665, 10.224, 13.512], [1.324, 9.961, 18.631], [1.64, 3.592, 20.447], [10.472, 5.048, 20.839], [10.136, 0.308, 13.785]]}, "run_times": ["melt and quench of 2 cells with the learned potential PET-MAD, 64 runs (170 atoms): 2,376 to 5,275 s each on 4 vCPUs (AMD EPYC, Intel Xeon).", "r²SCAN relaxation, 128 runs (170 atoms): 103 to 959 s each on 16 vCPUs (AMD EPYC, Intel Xeon).", "HSE06 single point, 4 runs (170 atoms): 453 to 756 s each on 16 vCPUs (AMD EPYC, Intel Xeon)."]}